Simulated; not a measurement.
{"step": "AlH3I* → AlH2I* + H*", "face": "D0₂₃-ZrAl₃(110)", "about": "Part of a network of reactions for the thermal atomic layer deposition of ZrAl3 on itself. The slab was cut from the crystal at rev-vdW-DF2's lattice (a = 4.007, c = 17.296 Å), and is 8.6 Å thick, with its lowest 57% of atoms held and Al outermost. In rev-vdW-DF2 it had the lowest surface energy of 26 endings of 5 low-index faces that aren't polar, each in its smallest cell, at chemical potentials midway between those of the film's equilibria with its two neighbouring solids. In rev-vdW-DF2's tests of this slab with Cl, CO and an adatom, a finer k-mesh than the energies' moved an energy of adsorption by up to 0.03 eV (1.9%), a wider cell (where the site was the same) by 0.01 eV (0.7%), and more held layers by 0.05 eV (3.6%), where the percentages are of those energies' mean size. The film is taken to be this form of the crystal, though it may grow in another, or be amorphous.", "method": "Plane-wave PAW DFT in our DFT code. rev-vdW-DF2 made the structures and vibrations, from starts that learned potentials proposed, and r²SCAN+rVV10, optB88-vdW and RPBE are single points on those structures. optB88-vdW is close kin to rev-vdW-DF2, so their agreement shows little, and RPBE has no dispersion, so it binds large fragments too weakly. A star marks what is adsorbed. Each fragment is alone in its cell on a clean face, where a film that grows is crowded and rough. Energies are electronic, with no zero-point energy unless they say so. The slab is Al66Zr18, with its lowest 48 atoms held, in a cell of 1.47 nm² by 25 Å, with a dipole correction. Its k-mesh is 2×2 shifted for structures and 3×3 shifted for energies, which are extrapolated from a Gaussian smearing of 0.2 eV. Each energy had a search for lower electronic states. rev-vdW-DF2's also tested for a magnet, and the other methods have spin only where it found one. Wavenumbers are with the slab held still, so by the reduced mass the stretch of a bond to one of its atoms is too low, by up to about half where that atom is much the lighter. Reactants and products are each at their lowest found, and apart, from runs that aren't among those timed here. Atoms count as bonded within 1.22 times the sum of their covalent radii plus 0.1 Å, and hollows of different stacking aren't told apart.", "search": "The learned potential PET-MAD began 18 scans and 40 guesses with the bonds half made, and refined the lowest, which it also tried at 24 other places. Another learned potential climbed from 32 copies of the lowest tops. DFT tried 3 of the lowest paths, and a lower one may exist. Moves between sites and conformers are taken to be faster than the step. One calculator jumped between all these structures, which is the likely cause of any warning on its trajectory's energy.", "known_errors": ["Against 15 barriers of small molecules on Ru, Rh, Ir and NiAl, derived from measurements (three are those of functionals that match molecular beams, one of them RPBE), the mean absolute error was 0.41 eV (46% of the mean size) in rev-vdW-DF2, 0.50 (55%) in r²SCAN+rVV10, 0.35 (39%) in optB88-vdW and 0.16 (18%) in RPBE. On average rev-vdW-DF2 put the 7 from the gas 0.56 eV (77%) too low, the 5 splittings on the surface 0.29 eV (31%) too low and the 3 recombinations 0.28 eV (22%) too high. In rev-vdW-DF2, 29 differences between them of over 0.2 eV (0.87 on average) were 58% off, and 86% had the right sign. So rev-vdW-DF2 missed our pass mark (0.2 eV and 25%, with differences under 50% off and 85% right in sign). RPBE met it. Trends between faces are barely tested. No measured case had a halogen, a precursor or a large ligand, or was on Mo or a silicide.", "In all 26 whole reactions that were checked against tabulated enthalpies (of metal halides, carbonyls and RuO₄), all four methods put the way from the gaseous precursor to the film too far uphill, by a mean 1.6 to 1.9 eV a molecule (47% to 57% of the mean size). Their spread doesn't show this error, and how it's shared among the steps is unknown.", "A random 162 steps were searched again on PET-MAD alone, about three times as hard and from another seed. In rev-vdW-DF2 its top was over 0.1 eV lower (about 14% of a typical barrier) in 24, and that much higher in 11. Only 10 of the lower ones were converged saddles that lead to the products, and those were at most 0.5 eV lower.", "As a test of the program alone, VASP made r²SCAN+rVV10 single points on the same structures for 1099 steps of smaller fragments without spin. Its barriers differed from our DFT code's by a mean 0.004 eV (0.6% of their mean size), and by at most 0.03."], "outcome": "The top is a saddle that was converged on DFT's forces, with a negative curvature along its mode. DFT relaxations from its two sides gave the structures before and after it. Those could stop at 0.05 eV/Å, so either may be a shelf and no true minimum.", "top_above_the_reactants_eV": {"rev-vdW-DF2": 0.09, "r²SCAN+rVV10": 0.1, "optB88-vdW": 0.09, "RPBE": 0.07, "range": "0.03 eV, of values near zero (0.01 eV without RPBE)"}, "reaction_energy_eV": {"rev-vdW-DF2": -0.21, "r²SCAN+rVV10": -0.24, "optB88-vdW": -0.21, "RPBE": -0.27, "range": "0.06 eV, 26% of their mean size (0.03 eV without RPBE)", "signs": "agree"}, "rates": {"about": "By transition-state theory, at kT/h over the highest in free energy of the top and the two sides, with no tunnelling, diffusion or count of equivalent paths. Where two fragments meet, a constant is per site, and is to be multiplied by both coverages. The adsorbate's atoms vibrate harmonically on a rigid slab, with imaginary modes and those under 50 cm⁻¹ raised to that, which understates the entropy of what is loosely bound.", "°C": [200, 300, 400], "forward": {"rev-vdW-DF2_zero_point_change_to_the_top_eV": -0.03, "rev-vdW-DF2_prefactor_over_the_top_at_300_°C_per_s": "9.0e+12", "log10_rate_constant_per_s": {"rev-vdW-DF2": [12.2, 12.4, 12.5], "r²SCAN+rVV10": [12.1, 12.3, 12.5], "optB88-vdW": [12.3, 12.4, 12.6], "RPBE": [12.4, 12.6, 12.7], "range": [0.3, 0.3, 0.2], "range_without_RPBE": [0.2, 0.1, 0.1]}}, "backward": {"rev-vdW-DF2_zero_point_change_to_the_top_eV": -0.03, "rev-vdW-DF2_prefactor_over_the_top_at_300_°C_per_s": "8.7e+12", "log10_rate_constant_per_s": {"rev-vdW-DF2": [10.0, 10.5, 10.9], "r²SCAN+rVV10": [9.6, 10.2, 10.7], "optB88-vdW": [10.0, 10.6, 11.0], "RPBE": [9.5, 10.2, 10.6], "range": [0.5, 0.4, 0.4], "range_without_RPBE": [0.4, 0.4, 0.3]}}}, "in_rev-vdW-DF2": {"apart": {"AlH3I*": "Al to 4 Al and 1 Zr; H to 1 Al (×3); I to 1 Al", "AlH2I*": "Al to 2 Al and 1 Zr; H to 1 Al (×2)", "H*": "H to 2 Al"}, "along_the_path": {"before": {"eV_against_the_top_on_the_structures_mesh": -0.06, "parting_Al1–H2_Å": 1.88, "bonded": "Al to 4 Al and 1 Zr; H to 1 Al (×3); I to 1 Al"}, "top": {"eV_against_the_top_on_the_structures_mesh": 0.0, "parting_Al1–H2_Å": 2.57, "bonded": "Al to 4 Al and 1 Zr; H to 1 Al (×3); I to 1 Al"}, "after": {"eV_against_the_top_on_the_structures_mesh": -0.25, "parting_Al1–H2_Å": 3.87, "bonded": "Al to 3 Al and 1 Zr; H to 2 Al; H to 1 Al (×2); I to 1 Al"}}, "at_the_top": {"bonds_to_the_slab_Å": {"Al1–Al(s)": [2.7, 2.71, 2.98, 3.01], "Al1–Zr(s)": [2.79], "H2–Al(s)": [1.64], "H3–Al(s)": [1.75], "H4–Al(s)": [1.88], "I5–Al(s)": [2.9]}, "own_bonds_Å": {"Al1–H3": 1.8, "Al1–H4": 1.74, "Al1–I5": 2.7}, "bader_charge_e": -1.86, "bader_charges_e": {"Al1": 1.21, "H2": -0.71, "H3": -0.84, "H4": -0.81, "I5": -0.69}, "work_function_eV": {"clean": 4.21, "with_it": 4.48}, "d_band_centre_of_the_bonded_atoms_when_clean_eV": 1.24, "largest_move_of_a_slab_atom_Å": 0.17, "wavenumbers_cm-1": "127i 42 43 89 226 258 299 474 549 663 816 1102 1264 1301 1611", "structure_Å": "Al1 0.00 0.00 1.18; H2 0.19 -2.51 1.70; H3 -0.16 1.77 1.47; H4 -1.69 -0.11 1.58; I5 2.13 -0.09 2.84; Zr(s) 0.27 -0.32 -1.57; Al(s) 2.69 -0.73 0.07; Al(s) 0.70 -2.71 0.15; Al(s) -2.35 0.14 -0.17; Al(s) -0.29 2.31 -0.19"}}, "run_times": ["a search for a fragment's poses with the learned potential PET-MAD (89 atoms): 224 s on 16 vCPUs (Intel Xeon).", "a search for a step's saddles with the learned potential PET-MAD (89 atoms): 488 s on 16 vCPUs (Intel Xeon).", "rev-vdW-DF2 search for a saddle and its ends in our DFT code, with the learned potential PET-MAD choosing the steps (89 atoms): 408 s on 16 vCPUs (AMD EPYC).", "rev-vdW-DF2 relaxation of a slab in our DFT code (84 atoms): 34 s on 16 vCPUs (Intel Xeon).", "rev-vdW-DF2 single point on a slab in our DFT code, with a search for lower electronic states, 3 runs (84 to 89 atoms): 63 to 272 s each on 16 vCPUs (AMD EPYC, Intel Xeon).", "r²SCAN+rVV10 single point on a slab in our DFT code, with a search for lower electronic states, 2 runs (84 to 89 atoms): 99 to 170 s each on 16 vCPUs (AMD EPYC, Intel Xeon).", "optB88-vdW single point on a slab in our DFT code, with a search for lower electronic states, 2 runs (84 to 89 atoms): 44 to 56 s each on 16 vCPUs (AMD EPYC, Intel Xeon).", "RPBE single point on a slab in our DFT code, with a search for lower electronic states, 2 runs (84 to 89 atoms): 31 to 59 s each on 16 vCPUs (AMD EPYC, Intel Xeon).", "searches for saddles and their ends with a learned potential, and not DFT (89 atoms): 16 s on one shared H100.", "rev-vdW-DF2 force constants of an adsorbate by finite differences in our DFT code (89 atoms): 539 s on 16 vCPUs (Intel Xeon)."]}